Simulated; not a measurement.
{"formula": "Pr2SiO4Te", "space_group": "Pbcm", "property": "electronic permittivity and Born charges", "method": {"name": "HSE06 perturbation theory, with the ions held, on the structure from r²SCAN", "program": "our DFT code", "known_error": "In our tests of HSE06 on 19 crystals without moments, the electronic permittivity was typically 2% from the measured one, and at worst 35% too low, but no tested crystal had 4f in the core."}, "notes": ["The indices and the reflectance, at normal incidence, hold well below the gap and above the vibrations, and the polarisability is by Clausius and Mossotti's relation. A single permittivity is a mean over directions, and the single index and the reflectance follow from the mean electronic permittivity. The principal indices are listed lowest first, and the birefringence is their spread.", "Tensors have x along a and y in the plane of a and b, and a Born tensor is that of the atom at its site's listed position, with a row for each direction of the field. An element's sites are numbered in the structure's order.", "The structure's stability wasn't tested in HSE06.", "The values leave out spin–orbit coupling.", "The remaining notes are on the crystal's structure and ground state.", "Pr is calculated as trivalent, with its 4f electrons held in the core, so their moment and levels are left out. Its PAW file is pslibrary's, regenerated with an added f projector that was set by agreement with VASP.", "Pr's filled 4f level can really lie above the anions' bands, and narrow the gap greatly.", "The gap in r²SCAN is usually too narrow, unless a real 4f level lies inside it.", "The ground state's values with spin–orbit coupling are our DFT code's without it, plus the changes that VASP finds in r²SCAN, since our DFT code can't add it with our PAW files that hold 4f electrons in the core."], "caution": "Some of these results are doubtful; see the notes after them.", "structure": {"cell": {"a": 6.373, "b": 7.293, "c": 11.302}, "sites": [["Pr", "4c", 0.1115, 0.25, 0], ["Pr", "4d", 0.3877, 0.5405, 0.25], ["Si", "4c", 0.6127, 0.25, 0], ["O", "8e", 0.234, 0.5794, 0.0356], ["O", "8e", 0.453, 0.2289, 0.614], ["Te", "4d", 0.0976, 0.9259, 0.25]], "relaxed_in": "r²SCAN", "starting_structure": "a measured one from the Crystallography Open Database"}, "values": {"electronic_permittivity": 5.35, "refractive_index": 2.31, "principal_refractive_indices": [2.293, 2.311, 2.332], "birefringence": 0.039, "reflectance_below_the_gap": 0.157, "electronic_polarisability_Å3_per_formula_unit": 18.5, "electronic_permittivity_tensor": [[5.34, 0, 0], [0, 5.44, 0], [0, 0, 5.26]], "born_charges_e": [{"site": "Pr1", "mean": 4.33, "tensor": [[4.0, 0, 0], [0, 4.36, -0.2], [0, -0.07, 4.64]]}, {"site": "Pr2", "mean": 4.12, "tensor": [[4.62, -0.35, 0], [-0.34, 3.98, 0], [0, 0, 3.74]]}, {"site": "Si", "mean": 3.4, "tensor": [[3.79, 0, 0], [0, 2.67, 0.08], [0, -0.13, 3.75]]}, {"site": "O1", "mean": -2.38, "tensor": [[-2.21, -0.35, -0.05], [-0.39, -2.46, 0.15], [-0.06, 0.16, -2.49]]}, {"site": "O2", "mean": -2.44, "tensor": [[-2.8, -0.25, 0.04], [-0.07, -1.95, 0.18], [0.02, 0.03, -2.56]]}, {"site": "Te", "mean": -2.22, "tensor": [[-2.42, 0.09, 0], [-0.03, -2.19, 0], [0, 0, -2.04]]}]}, "ground_state": {"method": "r²SCAN", "program": "our DFT code", "energy_above_hull_meV_per_atom": 0, "magnetic_order_without_4f_moments": "none"}, "notes_on_the_results": {"notes": ["The field's k-mesh was a little too coarse. So HSE06's response is corrected by two thirds of the change that r²SCAN shows from that mesh to a converged one, since HSE06's electronic permittivity changed by about that share in our tests. Uncorrected, the mean electronic permittivity is 5.23."]}, "run_times": {"this_property": ["Our DFT code, HSE06 single point (32 atoms, 8 k-points): 3.2 min on 16 vCPUs (Intel Xeon).", "Our DFT code, HSE06 DFPT permittivity and Born charges with their ground state (32 atoms, 8 k-points): 16 min on 32 vCPUs (Intel Xeon).", "Our DFT code, r²SCAN DFPT permittivity and Born charges with their ground state, 2 runs (32 atoms): 2.4 min (8 k-points) and 7.9 min (36 k-points, 192-point k-mesh for the field's response in a reduced basis) on 16 vCPUs.", "Together these used 12 vCPU-hours."]}}